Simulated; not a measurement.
{"formula": "Zr2SbP", "space_group": "P6_3/mmc", "property": "Seebeck coefficient against doping and temperature", "of": {"carriers": "holes"}, "method": {"name": "Boltzmann equation at a constant relaxation time, on r²SCAN's bands with spin–orbit coupling", "program": "The DFT code and BoltzTraP2 26.3.1", "known_error": "In our tests on six undoped semimetals at 300 K, it had the wrong sign in four, and missed the measured coefficients by 9 to 177 μV/K. In later tests with the DFT code on ScAs and WSi₂, whose bands overlap by over 1 eV, it had the right signs, and missed their small coefficients by up to 7 μV/K. Our only test on a doped crystal whose bands overlap by over 0.1 eV in r²SCAN was Cu₃SbSe₄, which is really a semiconductor, and there it missed measured coefficients by up to 340 μV/K."}, "notes": ["Each mass is that of one parabolic band with as many holes and the same conductivity or Seebeck coefficient. Those are of the holes alone, and count the undoped crystal's own among them.", "The values without an axis are for grains of all orientations side by side.", "While one sign of carrier conducts, the coefficient depends on how the relaxation time changes with energy, and not on its length. The second set of values has scattering in proportion to the density of states, which in doped crystals missed measurements by more, nearly always falling short, and sometimes had the wrong sign. Among undoped semimetals it had the measured sign in CoSi, NbP, NbAs, TaAs and ScAs, but on r²SCAN's bands not in Fe₂VAl.", "Doping only moves the Fermi level in the static crystal's bands, which is crude at 10²¹ per cm³. Phonon drag and polarons are left out, and whether the crystal can be so doped or so heated isn't calculated."], "caution": "Some of these results are doubtful; see the notes after them.", "structure": {"cell": {"a": 3.843, "c": 13.328}, "sites": [["Zr", "4f", "1/3", "2/3", 0.6029], ["Sb", "2c", "1/3", "2/3", 0.25], ["P", "2a", 0, 0, 0]], "relaxed_in": "r²SCAN", "starting_structure": "a calculated one from the Materials Project"}, "values": {"seebeck_coefficient_microvolt_per_K": null}, "ground_state": {"method": "r²SCAN", "program": "dft", "energy_above_hull_meV_per_atom": 0, "magnetic_order": "none"}, "notes_on_the_results": {"notes": ["The interpolation puts a band edge 46 meV beyond every calculated level, which is more than our check allows. So the figures are only a guide, and aren't counted as this crystal's values.", "The undoped crystal's own electrons and holes change the coefficient by 10 μV/K or more up to 10²¹ per cm³ at 300 K, up to 10²¹ at 600 K and up to 10²¹ at 900 K, and the second set's often at heavier doping and lower temperature too. Those values, of which some even have their sign reversed, hang on the overlap, and on giving electrons and holes the same relaxation time. r²SCAN can close a real gap. HSE06 gives these bands no gap.", "The bands have an overlap of 0.73 eV, against an overlap of 0.81 eV without spin–orbit coupling. A narrow gap or an overlap can change much with the method, and these results with it.", "Within 0.3 eV of their top, the valence bands have maxima at K (2 valleys). Valleys with a barrier of under 15 meV between them count as one.", "BoltzTraP2 interpolated the bands from 633 k-points that symmetry leaves distinct, and misses further points in and around the overlap by about 3 meV.", "If the real crystal has a gap, even HSE06 may leave it too narrow or closed, since the structure was relaxed without one, which can move the bonds that set it.", "The undoped values hang on the overlap, and the coefficient above all on the assumption that electrons and holes have the same relaxation time.", "The highest power factor is sought among the dopings of 10¹⁷ to 10²¹ per cm³ that give the coefficient the carriers' own sign, and leave the Fermi level within 0.5 eV of the overlap. At 600 and 900 K it is still rising at one of those limits. At 300 K there is no such doping. At 600 and 900 K its coefficient is under 100 μV/K in size, so the carriers' own conduction of heat would leave a poor thermoelectric."]}, "run_times": {"this_property": ["r²SCAN+SOC single point with band energies, 4 runs (8 atoms, 484 k-points): from 17 s (bands at 28 k-points) to 43 s (bands at 249 k-points) on 16 vCPUs (AMD EPYC), summing to 2.2 min.", "BoltzTraP2, band interpolation and Boltzmann transport (8 atoms, 13 bands, 633 irreducible k-points): 30 s on 4 vCPUs (AMD EPYC).", "BoltzTraP2, band interpolation and search for valleys (8 atoms, 13 bands, 633 irreducible k-points): 23 s on 4 vCPUs (AMD EPYC).", "Together these used 38 vCPU-minutes."]}}